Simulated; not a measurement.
{"formula": "Co3IrSb12", "space_group": "R-3", "property": "spin–orbit splittings at the band edges", "method": {"name": "r²SCAN with spin–orbit coupling", "program": "dft", "known_error": "In our tests on 11 semiconductors with no atom heavier than tellurium, r²SCAN's split-off energies were typically 5% under the measured ones (in Carrier and Wei, arXiv:cond-mat/0403409), while its gaps are usually too narrow, and its spin splittings have had only one test against measurement (Sakano et al., arXiv:1205.3005)."}, "notes": ["The bands, and so the gap, were made self-consistent with spin–orbit coupling, with no atom moved.", "The crystal has an inversion, which with time reversal keeps every level twofold, so no band's spins are split.", "The remaining notes are on the crystal's structure and ground state.", "r²SCAN puts the magnetic metals Cr, Fe and Co too low in energy beside many of their compounds, so one that has been made can seem unstable, most of all where that element is among its competing phases."], "caution": "The crystal's structure or ground state is in some doubt; see the notes after the results.", "structure": {"cell": {"a": 12.934, "c": 7.879}, "sites": [["Co", "9d", 0.5, 0, 0.5], ["Ir", "3b", 0, 0, 0.5], ["Sb", "18f", 0.0065, 0.1753, 0.3245], ["Sb", "18f", 0.0583, 0.783, 0.117]], "relaxed_in": "r²SCAN", "starting_structure": "a guess, made by putting other elements into another crystal's structure, and relaxing or resizing it with learned potentials"}, "values": {"r²SCAN_gap_without_the_coupling_eV": 0.18, "r²SCAN_gap_with_the_coupling_eV": 0.16, "valence_top_at": "Γ", "conduction_bottom_at": "Γ", "valence_spin_splitting_meV": 0, "valence_spin_splitting_coefficient_α_eV_Å": 0, "conduction_spin_splitting_meV": 0, "conduction_spin_splitting_coefficient_α_eV_Å": 0}, "ground_state": {"method": "r²SCAN", "program": "dft", "energy_above_hull_meV_per_atom": 6, "magnetic_order": "none"}, "notes_on_the_results": {"notes": ["Without the coupling, the conduction edge at Γ has three levels within 204 meV. With it, the second pair of levels there lies 194 meV higher than the first, and the third 217 meV higher. The closest fit to one threefold level has a split-off energy of 33 meV. That doesn't count as a value, since unrelated levels can fit so small an energy by chance.", "Without the coupling, the valence edge isn't a threefold level that lies clear of the other bands, so it gets no split-off energy.", "The remaining notes are on the crystal's structure and ground state.", "In r²SCAN, a gap as narrow as this crystal's is often half the real one, or less."]}, "run_times": {"this_property": ["r²SCAN+SOC single point with band energies (16 atoms, 54 k-points, with a search for the band edges over many further k-points): 35 s on 16 vCPUs (Intel Xeon)."]}}